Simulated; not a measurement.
{"formula": "Ba2AuZn3Sn4", "space_group": "P-4m2", "property": "relaxed structure and formation energy", "method": {"name": "r²SCAN", "program": "dft", "known_error": "On alloys and other crystals with few anions or none in our tests, it missed measured formation enthalpies by 0.05 eV per atom and volumes by 1.5% on average. Its competing phases and elements may have used any of our builds. Put on one zero, their energies agreed within 0.13 meV per atom in nine of ten, but about one magnetic run in fifty ended in another state."}, "notes": ["A learned potential took the relaxation's first steps, and DFT finished it. No distortion of lower symmetry was looked for, except any that an order of spins or orbitals brings, so the crystal may be unstable against one.", "The values with spin–orbit coupling rest on a further run, with no atom moved. All the others leave it out.", "The hull is built from a list of measured and predicted phases of these elements, in the same method. Most of those were relaxed by a learned potential and then loosely by DFT, which in a few left the potential's cell as it was.", "In our tests the cohesive energies of 22 transition metals missed by 0.4 eV per atom on average, and a compound carries its elements' errors in proportion.", "The states at the Fermi level are averaged over about 0.1 eV.", "A label such as Zn1 counts that element's sites, in the structure's order.", "The formation energy is relative to bcc Ba, fcc Au, hcp Zn and grey Sn.", "Our list of phases has no other structure of this formula, so none was compared.", "r²SCAN puts grey tin, the reference for Sn, about 0.1 eV per atom too far below white tin, the metal (against the real difference in Mehl et al., arXiv:2010.07168). So a metal's formation energy can be about 0.1 eV too high for each Sn atom, as our fit to measured intermetallics also finds, with a wide scatter. That changes its energy above the hull only where elemental Sn is a competing phase."], "structure": {"cell": {"a": 4.787, "c": 11.237}, "sites": [["Ba", "2g", 0, 0.5, 0.242], ["Au", "1a", 0, 0, 0], ["Zn", "1b", 0.5, 0.5, 0], ["Zn", "2g", 0, 0.5, 0.6341], ["Sn", "1c", 0.5, 0.5, 0.5], ["Sn", "1d", 0, 0, 0.5], ["Sn", "2g", 0, 0.5, 0.8729]], "relaxed_in": "r²SCAN", "before_relaxation": {"source": "a calculated one from the Alexandria database", "space_group": "P-4m2", "cell": {"a": 4.833, "c": 11.346}, "sites": [["Ba", "2g", 0, 0.5, 0.2421], ["Au", "1a", 0, 0, 0], ["Zn", "1b", 0.5, 0.5, 0], ["Zn", "2g", 0, 0.5, 0.6343], ["Sn", "1c", 0.5, 0.5, 0.5], ["Sn", "1d", 0, 0, 0.5], ["Sn", "2g", 0, 0.5, 0.8728]]}}, "values": {"formation_energy_eV_per_atom": -0.497, "energy_above_hull_meV_per_atom": 16, "cohesive_energy_eV_per_atom": 2.99, "band_gap_eV": 0.0, "states_at_fermi_level_per_eV_per_atom": 0.28, "unenhanced_sommerfeld_coefficient_mJ_per_K2_per_mol_of_atoms": 0.67, "density_g_per_cm3": 7.37, "volume_Å3_per_atom": 25.75, "magnetic_order": "none", "formation_energy_with_spin_orbit_eV_per_atom": -0.499, "band_gap_with_spin_orbit_eV": 0.0, "states_at_fermi_level_with_spin_orbit_per_eV_per_atom": 0.3, "dimensions_of_bonding": 3, "is_polar": false, "nearest_neighbours_Å": {"Zn–Sn": 2.68, "Au–Sn": 2.79, "Ba–Au": 3.62}, "neighbours": {"Ba": "2 Au at 3.62 Å, 6 Zn (2 at 3.62 and 4 at 3.66 Å) and 8 Sn (4 at 3.62 and 4 at 3.76 Å) [1 more Sn at 4.15 Å]", "Au": "4 Sn at 2.79 Å, 4 Zn at 3.39 Å and 4 Ba at 3.62 Å", "Zn1": "4 Sn at 2.79 Å, 4 Au at 3.39 Å and 4 Ba at 3.62 Å", "Zn2": "5 Sn (1 at 2.68 and 4 at 2.83 Å) and 4 Ba at 3.66 Å", "Sn1 and Sn2": "4 Zn at 2.83 Å, 4 Sn at 3.39 Å and 4 Ba at 3.76 Å [distorted cuboctahedron]", "Sn3": "3 Zn (1 at 2.68 and 2 at 2.79 Å), 2 Au at 2.79 Å and 4 Ba at 3.62 Å [1 more Ba at 4.15 Å]"}, "lowest_mixture_of_other_formulas": [{"formula": "BaZn2Sn2", "space_group": "P4/nmm", "share_of_atoms": 0.667, "formation_energy_eV_per_atom": -0.467, "structure_is_from": "the Materials Project"}, {"formula": "Ba2Au3ZnSn4", "space_group": "P-4m2", "share_of_atoms": 0.333, "formation_energy_eV_per_atom": -0.606, "structure_is_from": "Alexandria"}], "energy_above_that_mixture_meV_per_atom": 16}, "notes_on_the_results": {"notes": ["No lower state came from starting with parallel spins."]}, "run_times": {"relaxation_and_ground_state": ["The learned potential PET-MAD, first guess at the structure, which DFT may not use (10 atoms): 12 s on 4 vCPUs (AMD EPYC).", "r²SCAN single point, 5 runs (10 atoms): from 14 s (32 k-points, spin-polarised) to 30 s (384 k-points) on 4 vCPUs (AMD EPYC), summing to 97 s.", "r²SCAN relaxation (10 atoms, 144 k-points, 6 steps): 13 s on 16 vCPUs (AMD EPYC).", "r²SCAN single point with band energies (10 atoms, 192 k-points, bands at 101 k-points): 16 s on 16 vCPUs (AMD EPYC).", "r²SCAN single point with density of states (10 atoms, 72 k-points, 576-point k-mesh for the density of states): 27 s on 4 vCPUs (AMD EPYC).", "r²SCAN+SOC single point with density of states (10 atoms, 72 k-points, 576-point k-mesh for the density of states): 32 s on 16 vCPUs (AMD EPYC).", "Together these used 25 vCPU-minutes."]}}